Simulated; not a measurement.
{"formula": "Y3Si3O10F", "space_group": "P2_1/c", "property": "band gap under pressure", "method": {"name": "r²SCAN, from cells of slightly less and more volume with the shape and atoms relaxed, at 0 K", "program": "dft", "known_error": "In our tests of r²SCAN on nine mostly stiff crystals without moments, the gap's dE/d ln V was on average 1.0 eV from the measured one and its dE/dP 7 meV per GPa, though a soft crystal's error per GPa can be many times that."}, "notes": ["The remaining notes are on the crystal's structure and ground state.", "The gap in r²SCAN is typically 20 to 30% too narrow, by our tests."], "values": {"gap_slope_with_pressure_meV_per_GPa": 34.3, "gap_slope_with_log_volume_eV": -4.44, "least_direct_gap_slope_with_log_volume_eV": -4.47, "hydrostatic_bulk_modulus_GPa": 129}, "structure": {"cell": {"a": 7.331, "b": 11.161, "c": 11.934, "beta": 120.31}, "sites": [["Y", "4e", 0.0942, 0.2293, 0.1887], ["Y", "4e", 0.2444, 0.0318, 0.9817], ["Y", "4e", 0.3051, 0.098, 0.5039], ["Si", "4e", 0.2143, 0.5378, 0.2083], ["Si", "4e", 0.2165, 0.5862, 0.7407], ["Si", "4e", 0.3781, 0.7452, 0.1112], ["O", "4e", 0.0064, 0.6045, 0.1924], ["O", "4e", 0.011, 0.144, 0.8032], ["O", "4e", 0.1513, 0.0246, 0.1379], ["O", "4e", 0.1546, 0.0885, 0.6295], ["O", "4e", 0.2139, 0.6807, 0.4835], ["O", "4e", 0.3035, 0.6093, 0.1234], ["O", "4e", 0.3501, 0.55, 0.8918], ["O", "4e", 0.3875, 0.6772, 0.7317], ["O", "4e", 0.3957, 0.5218, 0.361], ["O", "4e", 0.3965, 0.2274, 0.3798], ["F", "4e", 0.2554, 0.2153, 0.0602]], "relaxed_in": "r²SCAN", "starting_structure": "a measured one from the Crystallography Open Database"}, "ground_state": {"method": "r²SCAN", "program": "dft", "energy_above_hull_meV_per_atom": 0, "band_gap_eV": 5.94, "magnetic_order": "none"}, "notes_on_the_results": {"notes": ["With 2% less and more volume (steps of 0.02 in ln V), and the shape and atoms relaxed, the pressure changes by +2.70 and −2.48 GPa, which is a bulk modulus of 129 GPa. Each 1% of volume changes a by 0.29%, b by 0.40% and c by 0.29%, and the angles too.", "The r²SCAN gap changes by +85 meV when squeezed and by −92 meV when stretched, so dE/d ln V is −4.44 eV and dE/dP is 34.3 meV per GPa.", "The least direct gap changes by +86 meV when squeezed and by −92 meV when stretched, so its dE/d ln V is −4.47 eV and its dE/dP is 34.6 meV per GPa."]}, "run_times": {"this_property": ["r²SCAN relaxation in a fixed cell, 9 runs (68 atoms, 48 k-points): from 40 s (2 steps) to 85 s (5 steps) on 16 vCPUs (AMD EPYC), summing to 9.9 min.", "r²SCAN single point with band energies, 3 runs (68 atoms, 12 k-points, bands at 23 k-points): 23 to 34 s each on 16 vCPUs (AMD EPYC), summing to 82 s.", "Together these used 3.0 vCPU-hours."]}}